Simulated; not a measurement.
{"formula": "TiOCl", "space_group": "Pmmn", "property": "the elastic constants, and the bulk, shear and Young's moduli", "method": {"name": "small strains, starting from the crystal as relaxed in rev-vdW-DF2", "program": "VASP 6.6.1", "run_in": "rev-vdW-DF2", "as_run": ["VASP strained the relaxed crystal, in rev-vdW-DF2."], "by_quantity": ["bulk modulus: rev-vdW-DF2, Hill's mean"], "in_general": "The cell is strained slightly along each independent direction, its atoms are relaxed, and the elastic constants are read from the stresses, in the ground state's own method and magnetic order. The moduli are Hill's means for a dense polycrystal at 0 K. They say how a perfect crystal gives at first, and nothing of when it yields or breaks. Our DFT code, VASP or ABINIT gives the forces and stresses, and our own scripts fit the constants to them. Outside our DFT code they also relax the atoms, and they correct VASP's stress for its cutoff."}, "notes": ["VASP strained the relaxed crystal, in rev-vdW-DF2."], "caution": "Some of these results are doubtful; see the notes after them.", "values": {"bulk_modulus_in_GPa": 40, "shear_modulus_in_GPa": 31, "Young's_modulus_in_GPa": 74}, "structure": {"origin_choice": 2, "cell": {"a": 3.237, "b": 3.997, "c": 7.508}, "sites": [["Ti", "2a", 0.25, 0.25, 0.092], ["O", "2b", 0.25, 0.75, 0.0798], ["Cl", "2b", 0.25, 0.75, 0.6697]], "relaxed_in": "rev-vdW-DF2", "starting_structure": "a measured one from the Crystallography Open Database"}, "notes_on_the_results": {"notes": ["Elastic constants in GPa (atoms relaxed under strains of about 2%, x along a and y in the plane of a and b): C₁₁ = 149, C₁₂ = 4.7, C₁₃ = 15.8, C₂₂ = 230, C₂₃ = 15.8, C₃₃ = 28.9, C₄₄ = 15.5, C₅₅ = 15.0, C₆₆ = 44.2.", "A polycrystal, by Hill's mean: bulk modulus 40.2 GPa, shear modulus 30.8 GPa, Young's modulus 73.6 GPa, Poisson's ratio 0.20. The crystal is so anisotropic that the mean is only a rough guide, since Reuss's and Voigt's bounds put the bulk modulus between 27.0 and 53.4 GPa and the shear modulus between 21.8 and 39.7 GPa.", "A strain moves atoms by up to 0.07 Å, so a constant may depend on the strain's size."]}, "run_times": {"this_calculation": ["The learned potential PET-OMat, finite-difference Hessian to precondition DFT's relaxation, 7 runs (6 atoms): 9 to 13 s each on 4 vCPUs, summing to 84 s.", "VASP, rev-vdW-DF2 relaxation in a fixed cell for the elastic constants, 7 runs (6 atoms, 3,213 k-points): from 7.9 min (2 steps) to 51 min (7 steps) on 16 vCPUs, summing to 3.4 h.", "VASP, rev-vdW-DF2 single point for the elastic constants (6 atoms, 3,213 k-points): 3.0 min on 16 vCPUs (AMD EPYC).", "Together these used 55 vCPU-hours."]}}